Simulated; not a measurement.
{"formula": "MgAl2Se4", "space_group": "R-3m", "property": "spin–orbit splittings at the band edges", "method": {"name": "r²SCAN with spin–orbit coupling", "program": "dft", "known_error": "In our tests on 11 semiconductors with no atom heavier than tellurium, r²SCAN's split-off energies were typically 5% under the measured ones (in Carrier and Wei, arXiv:cond-mat/0403409), while its gaps are usually too narrow, and its spin splittings have had only one test against measurement (Sakano et al., arXiv:1205.3005)."}, "notes": ["The bands, and so the gap, were made self-consistent with spin–orbit coupling, with no atom moved.", "The crystal has an inversion, which with time reversal keeps every level twofold, so no band's spins are split.", "The remaining notes are on the crystal's structure and ground state.", "The gap in r²SCAN+rVV10 is typically 20 to 30% too narrow, by our tests."], "caution": "The crystal's structure or ground state is in some doubt; see the notes after the results.", "values": {"r²SCAN_gap_without_the_coupling_eV": 1.78, "r²SCAN_gap_with_the_coupling_eV": 1.65, "valence_top_at": "Γ", "conduction_bottom_at": "Γ", "valence_spin_splitting_meV": 0, "valence_spin_splitting_coefficient_α_eV_Å": 0, "conduction_spin_splitting_meV": 0, "conduction_spin_splitting_coefficient_α_eV_Å": 0}, "structure": {"cell": {"a": 3.875, "c": 38.686}, "sites": [["Mg", "3a", 0, 0, 0], ["Al", "6c", 0, 0, 0.2372], ["Se", "6c", 0, 0, 0.1234], ["Se", "6c", 0, 0, 0.2962]], "relaxed_in": "r²SCAN+rVV10", "starting_structure": "a calculated one from the Materials Project"}, "ground_state": {"method": "r²SCAN+rVV10", "program": "dft", "energy_above_hull_meV_per_atom": 23, "magnetic_order": "none"}, "notes_on_the_results": {"notes": ["Without the coupling, neither edge is a threefold level that lies clear of the other bands, so no split-off energy is given.", "The remaining notes are on the crystal's structure and ground state.", "The crystal lies 23 meV per atom above another structure of this formula, one built by analogy with a form of ZnAl₂Se₄, in space group I-4."]}, "run_times": {"this_property": ["r²SCAN single point, 2 runs (7 atoms): 2 s (64 k-points) and 4 s (256 k-points) on 4 vCPUs (AMD EPYC).", "r²SCAN single point with band energies, 2 runs (7 atoms, 64 k-points): 2 s (bands at 3 k-points) and 4 s (bands at 59 k-points) on 4 vCPUs (AMD EPYC).", "r²SCAN+SOC single point with band energies (7 atoms, 64 k-points, with a search for the band edges): 64 s on 16 vCPUs (AMD EPYC).", "Together these used 18 vCPU-minutes."]}}